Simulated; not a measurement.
{"formula": "Sc5CoPt2In2", "space_group": "P4/mbm", "property": "relaxed structure and formation energy", "method": {"name": "r²SCAN", "program": "our DFT code", "known_error": "On magnetic metals in our tests, it missed measured formation enthalpies by 0.08 eV per atom and volumes by 2% on average. Its competing phases and elements may have used any of our builds. Put on one zero, their energies agreed within 0.13 meV per atom in nine of ten, but about one magnetic run in fifty ended in another state."}, "notes": ["A learned potential took the relaxation's first steps, and DFT finished it. No distortion of lower symmetry was looked for, except any that an order of spins or orbitals brings, so the crystal may be unstable against one.", "The values with spin–orbit coupling rest on a further run, with no atom moved and the spins started along c. All the others leave it out. In our tests on six compounds, our DFT code and VASP differed by 0.01 eV per atom on average in the coupling's effect on the formation energy.", "The hull is built from a list of measured and predicted phases of these elements, in the same method. Most of those were relaxed by a learned potential and then loosely by DFT, which in a few left the potential's cell as it was.", "In our tests the cohesive energies of 22 transition metals missed by 0.4 eV per atom on average, and a compound carries its elements' errors in proportion.", "The states at the Fermi level are averaged over about 0.1 eV.", "A label such as Sc1 counts that element's sites, in the structure's order.", "Our list of phases has no other structure of this formula, so none was compared.", "r²SCAN puts the magnetic metals Cr, Fe and Co too low in energy beside many of their compounds, so one that has been made can seem unstable, most of all where that element is among its competing phases. In our tests, the formation energies of CoSb, Co₂P, Zr₂Co, HfCo₂, FeGe, FeSi and Cr₃Si lay about 0.1 to 0.2 eV per atom above measured ones, but those of Pt's alloys with Cr or Fe (CrPt₃, FePt, FePt₃ and Fe₃Pt) lay about as far below.", "r²SCAN can give a metal moments that are too large, or that the real one lacks, and can choose the wrong order."], "caution": "Some of these results are doubtful; see the notes after them.", "structure": {"cell": {"a": 11.135, "c": 3.253}, "sites": [["Sc", "2c", 0, 0.5, 0.5], ["Sc", "8j", 0.0638, 0.1877, 0.5], ["Co", "2a", 0, 0, 0], ["Pt", "4g", 0.3656, 0.8656, 0], ["In", "4g", 0.1746, 0.6746, 0]], "relaxed_in": "r²SCAN", "before_relaxation": {"source": "a calculated one from the Alexandria database", "space_group": "P4/mbm", "cell": {"a": 11.168, "c": 3.252}, "sites": [["Sc", "2c", 0, 0.5, 0.5], ["Sc", "8j", 0.0636, 0.1853, 0.5], ["Co", "2a", 0, 0, 0], ["Pt", "4g", 0.3647, 0.8647, 0], ["In", "4g", 0.174, 0.674, 0]]}}, "values": {"formation_energy_eV_per_atom": -0.727, "energy_above_hull_meV_per_atom": 127, "cohesive_energy_eV_per_atom": 4.83, "band_gap_eV": 0.0, "states_at_fermi_level_per_eV_per_atom": 0.58, "unenhanced_sommerfeld_coefficient_mJ_per_K2_per_mol_of_atoms": 1.37, "density_g_per_cm3": 7.44, "volume_Å3_per_atom": 20.16, "magnetic_order": "antiferromagnetic", "kind_of_order_is_decided_in_this_method": false, "net_moment_μB_per_formula_unit": 0.0, "formation_energy_with_spin_orbit_eV_per_atom": -0.716, "band_gap_with_spin_orbit_eV": 0.0, "states_at_fermi_level_with_spin_orbit_per_eV_per_atom": 0.6, "dimensions_of_bonding": 3, "is_polar": false, "nearest_neighbours_Å": {"Sc–Pt": 2.67, "Sc–Co": 2.74, "Pt–In": 3.01}, "neighbours": {"Sc1": "4 Pt at 2.67 Å, 4 In at 3.19 Å and 6 Sc (2 at 3.25 and 4 at 3.55 Å)", "Sc2": "2 Pt at 2.68 Å, 2 Co at 2.74 Å, 5 Sc (2 at 3.12, 2 at 3.25 and 1 at 3.55 Å) and 4 In (2 at 3.34 and 2 at 3.47 Å)", "Co": "8 Sc at 2.74 Å [cube]", "Pt": "6 Sc (2 at 2.67 and 4 at 2.68 Å), 3 In (1 at 3.01 and 2 at 3.47 Å) and 2 Pt at 3.25 Å", "In": "3 Pt (1 at 3.01 and 2 at 3.47 Å), 10 Sc (2 at 3.19, 4 at 3.34 and 4 at 3.47 Å) and 2 In at 3.25 Å"}, "shortest_distances_of_other_pairs_Å": {"Co–Co": 3.25}, "lowest_mixture_of_other_formulas": [{"formula": "Sc11Pt4In9", "space_group": "Cmmm", "share_of_atoms": 0.48, "formation_energy_eV_per_atom": -0.869, "structure_is_from": "Alexandria"}, {"formula": "Sc2CoPt", "space_group": "Fm-3m", "share_of_atoms": 0.32, "formation_energy_eV_per_atom": -0.857, "structure_is_from": "the Materials Project"}, {"formula": "Sc2Pt", "space_group": "Pnma", "share_of_atoms": 0.12, "formation_energy_eV_per_atom": -1.047, "structure_is_from": "the Materials Project"}, {"formula": "Sc2CoIn", "space_group": "P4/mmm", "share_of_atoms": 0.08, "formation_energy_eV_per_atom": -0.466, "structure_is_from": "OQMD"}], "energy_above_that_mixture_meV_per_atom": 127}, "notes_on_the_results": {"notes": ["The formation energy is relative to hcp Sc (ferromagnetic in r²SCAN, unlike the real metal; the moments lower that metal by about 40 meV per Sc atom), ferromagnetic fcc Co (lower in r²SCAN than its usual form), fcc Pt and tetragonal In.", "The magnetic order is undecided, since the lowest states are too close to rank with confidence."]}, "run_times": {"relaxation_and_ground_state": ["The learned potential PET-OMat, first guess at the structure, which DFT may not use (20 atoms): 7 s on 4 vCPUs (AMD EPYC).", "Our DFT code, r²SCAN single point, 2 runs (20 atoms): 25 s (20 k-points, spin-polarised) and 37 s (108 k-points, light settings) on 4 vCPUs (Intel Xeon).", "Our DFT code, r²SCAN single point, 11 runs (spin-polarised): from 12 s (20 atoms, 96 k-points, light settings) to 3.9 min (80 atoms, 36 k-points, light settings) on 16 vCPUs (Intel Xeon), summing to 11 min.", "Our DFT code, r²SCAN relaxation, 2 runs (20 atoms, spin-polarised): 39 s (108 k-points, 5 steps) and 1.9 min (256 k-points, 4 steps) on 16 vCPUs (Intel Xeon).", "Our DFT code, r²SCAN single point with band energies (20 atoms, 256 k-points, bands at 99 k-points, spin-polarised): 91 s on 16 vCPUs (Intel Xeon).", "Our DFT code, r²SCAN single point with density of states (20 atoms, 81 k-points, 648-point k-mesh for the density of states, spin-polarised): 66 s on 16 vCPUs (Intel Xeon).", "Our DFT code, r²SCAN+SOC single point with density of states (20 atoms, 81 k-points, 648-point k-mesh for the density of states): 2.7 min on 16 vCPUs (Intel Xeon).", "Together these used 5.2 vCPU-hours."]}}